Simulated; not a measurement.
{"formula": "Ba2ScGaTe5", "space_group": "Cmc2_1", "property": "relaxed structure and formation energy", "method": {"name": "r²SCAN+rVV10", "program": "dft", "known_error": "On compounds with a large volume per atom in our tests, it missed measured formation enthalpies by 0.06 eV per atom and volumes by 1.7% on average. Its competing phases and elements may have used one too. Put on one zero, their energies agreed within 0.13 meV per atom in nine of ten, but about one magnetic run in fifty ended in another state."}, "notes": ["A learned potential took the relaxation's first steps, and DFT finished it. No distortion of lower symmetry was looked for, except any that an order of spins or orbitals brings, so the crystal may be unstable against one.", "The values with spin–orbit coupling rest on a further run, with no atom moved. All the others leave it out.", "The hull is built from a list of measured and predicted phases of these elements, in the same method. Most of those were relaxed by a learned potential and then loosely by DFT, which in a few left the potential's cell as it was.", "In our tests the cohesive energies of 22 transition metals missed by 0.4 eV per atom on average, and a compound carries its elements' errors in proportion.", "A label such as Ba1 counts that element's sites, in the structure's order.", "The formation energy is relative to bcc Ba, hcp Sc (ferromagnetic in r²SCAN+rVV10, unlike the real metal; the moments lower that metal by about 40 meV per Sc atom), α-Ga and trigonal Te.", "Our list of phases has no other structure of this formula, so none was compared.", "Without spin–orbit coupling, a narrow gap in r²SCAN+rVV10 of a compound of Sb, Te, Hg or Tl can be too wide as well as too narrow.", "With spin–orbit coupling a gap in r²SCAN+rVV10 is usually too narrow, so it needn't be nearer the real one than the gap without."], "values": {"formation_energy_eV_per_atom": -1.473, "energy_above_hull_meV_per_atom": 6, "cohesive_energy_eV_per_atom": 4.16, "band_gap_eV": 0.82, "gap_is_direct": true, "least_direct_gap_eV": 0.82, "density_g_per_cm3": 5.54, "volume_Å3_per_atom": 34.23, "magnetic_order": "none", "formation_energy_with_spin_orbit_eV_per_atom": -1.466, "band_gap_with_spin_orbit_eV": 0.59, "least_direct_gap_with_spin_orbit_eV": 0.59, "dimensions_of_bonding": 3, "is_polar": true, "nearest_neighbours_Å": {"Ga–Te": 2.57, "Sc–Te": 2.84, "Ba–Te": 3.43}, "neighbours": {"Ba1": "8 Te at 3.43 to 4.02 Å", "Ba2": "8 Te (7 at 3.44 to 3.68 and 1 at 4.25 Å) [1 more Te at 4.73 Å]", "Sc": "6 Te at 2.84 to 3.14 Å [ScTe₆ octahedron, uneven bonds, angles 84 to 98°]", "Ga": "4 Te (1 at 2.57 and 3 at 2.69 Å) [GaTe₄ tetrahedron, angles 103 to 117°]", "Te1": "2 Ga at 2.69 Å (109° apart), 1 Sc at 3.14 Å and 2 Ba at 4.02 and 4.25 Å", "Te2": "2 Sc at 2.91 Å (98° apart) and 3 Ba (2 at 3.48 and 1 at 3.49 Å)", "Te3": "1 Ga at 2.69 Å, 2 Sc at 3.04 Å and 3 Ba (1 at 3.68 and 2 at 3.69 Å)", "Te4": "1 Sc at 2.84 Å and 4 Ba (2 at 3.43 and 2 at 3.44 Å)", "Te5": "1 Ga at 2.57 Å and 4 Ba (2 at 3.46 and 2 at 3.50 Å)"}, "shortest_distances_of_other_pairs_Å": {"Sc–Ga": 3.88}, "lowest_mixture_of_other_formulas": [{"formula": "BaGa2Te4", "space_group": "P4/nbm", "share_of_atoms": 0.389, "formation_energy_eV_per_atom": -0.932, "structure_is_by_analogy": true}, {"formula": "BaSc2Te4", "space_group": "Pnma", "share_of_atoms": 0.389, "formation_energy_eV_per_atom": -1.666, "structure_is_from": "the Materials Project"}, {"formula": "BaTe", "space_group": "Fm-3m", "share_of_atoms": 0.222, "formation_energy_eV_per_atom": -2.114, "structure_is_from": "the Materials Project"}], "energy_above_that_mixture_meV_per_atom": 6}, "structure": {"cell": {"a": 4.399, "b": 19.975, "c": 14.022}, "sites": [["Ba", "4a", 0, 0.1223, 0], ["Ba", "4a", 0, 0.13, 0.3682], ["Sc", "4a", 0, 0.2064, 0.6649], ["Ga", "4a", 0, 0.4392, 0.259], ["Te", "4a", 0, 0.0497, 0.6491], ["Te", "4a", 0, 0.2957, 0.029], ["Te", "4a", 0, 0.3101, 0.3124], ["Te", "4a", 0, 0.348, 0.6824], ["Te", "4a", 0, 0.5016, 0.4194]], "relaxed_in": "r²SCAN+rVV10", "before_relaxation": {"source": "a calculated one from the Alexandria database", "space_group": "Cmc2_1", "cell": {"a": 4.445, "b": 20.418, "c": 14.108}, "sites": [["Ba", "4a", 0, 0.1234, 0], ["Ba", "4a", 0, 0.1285, 0.37], ["Sc", "4a", 0, 0.2075, 0.6646], ["Ga", "4a", 0, 0.4364, 0.2558], ["Te", "4a", 0, 0.0543, 0.6446], ["Te", "4a", 0, 0.2947, 0.0288], ["Te", "4a", 0, 0.3092, 0.3116], ["Te", "4a", 0, 0.3468, 0.6832], ["Te", "4a", 0, 0.4995, 0.4167]]}}, "notes_on_the_results": {"notes": ["Through its 8 Te, Ba1 shares faces with 3 Ba, edges with 3 Ba, 3 Sc and 2 Ga, and corners with 4 Ba, 3 Sc and 2 Ga. Through its 8 Te, Ba2 shares faces with 3 Ba and 1 Sc, edges with 3 Ba and 2 Sc, and corners with 4 Ba, 2 Sc and 5 Ga. Through its 6 Te, Sc shares a face with 1 Ba, edges with 5 Ba, 2 Sc and 2 Ga, and corners with 5 Ba. Through its 4 Te, Ga shares edges with 2 Ba and 2 Sc, and corners with 7 Ba and 2 Ga (Ga–Te–Ga 109°).", "No moments survive from a start with parallel spins.", "The band gap is direct, at Γ."]}, "run_times": {"relaxation_and_ground_state": ["The learned potential PET-MAD, first guess at the structure, which DFT may not use (18 atoms): 13 s on 4 vCPUs (AMD EPYC).", "r²SCAN+rVV10 single point, 2 runs (18 atoms, 20 k-points): 32 s and 56 s (spin-polarised) on 4 vCPUs (AMD EPYC).", "r²SCAN+rVV10 single point (18 atoms, 80 k-points): 24 s on 16 vCPUs (AMD EPYC).", "r²SCAN+rVV10 relaxation (18 atoms, 40 k-points, 7 steps): 43 s on 16 vCPUs (AMD EPYC).", "r²SCAN+rVV10 single point with band energies, 2 runs (18 atoms, 80 k-points): 34 s (bands at 16 k-points) and 61 s (bands at 66 k-points) on 16 vCPUs (AMD EPYC).", "r²SCAN+rVV10+SOC single point with band energies, 2 runs (18 atoms, 20 k-points): 45 s (bands at 8 k-points) and 82 s (with a search for the band edges over many further k-points) on 16 vCPUs (AMD EPYC).", "Together these used 84 vCPU-minutes."]}}